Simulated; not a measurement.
{"formula": "C14H12Cl4Sn", "space_group": "C2/c", "property": "orbital make-up of the electronic states", "method": {"name": "r²SCAN+rVV10, with Löwdin's projections of the states", "program": "our DFT code", "known_error": "In our tests on 61 crystals, our DFT code and VASP agreed within 0.05 eV on a centre and 1 point on a share nine times in ten, but another choice of orbitals often changes a share by 10 to 60% of itself, and typically moves a centre by 0.1 eV, or by 0.3 for an early metal's d and 0.7 for a metal's p."}, "notes": ["Our DFT code projects the states on free atoms' orbitals, made orthogonal by Löwdin's method, and our own script averages over energy, so counts and shares are approximate.", "A shell's centre is the mean energy of the middle 80% of its filled states, over all its element's atoms, and its marks are the means around their 10% and 90% points. Its count includes its share of the bonds, so a formally empty shell has one too.", "The shares of the highest filled and the lowest empty state are means over any states that are degenerate with them. Those within 0.3 eV can differ, since a flatter band nearby can outweigh that state.", "The rest of the states lies in shells that aren't named, such as most elements' outer s, or in no orbital, as between the atoms.", "These states are calculated without spin–orbit coupling, which would split Sn 5p.", "The remaining notes are on the crystal's structure and ground state.", "In a crystal of molecules, the gap in r²SCAN+rVV10 was typically 35 to 45% narrower than by G₀W₀ in our tests."], "values": {"filled_shells": {"Sn 5s": {"electrons_per_atom": 1.2, "centre_eV": -7.26, "lower_mark_eV": -14.2, "upper_mark_eV": -2.1}, "Sn 5p": {"electrons_per_atom": 1.6, "centre_eV": null, "lower_mark_eV": null, "upper_mark_eV": -1.6}, "C 2p": {"electrons_per_atom": 3.1, "centre_eV": null, "lower_mark_eV": null, "upper_mark_eV": -1.0}, "H 1s": {"electrons_per_atom": 0.7, "centre_eV": -5.48, "lower_mark_eV": -9.2, "upper_mark_eV": -3.2}, "Cl 3p": {"electrons_per_atom": 5.3, "centre_eV": -2.93, "lower_mark_eV": -5.9, "upper_mark_eV": -1.8}}, "shares_within_0.3_eV_of_the_valence_band_top_percent": {"C 2p": 83, "Cl 3p": 9, "Sn 5p": 5, "H 1s": 2, "the rest": 1}, "shares_within_0.3_eV_of_the_conduction_band_bottom_percent": {"C 2p": 59, "Sn 5s": 23, "Cl 3p": 6, "Sn 5p": 1, "H 1s": 1, "the rest": 10}, "shares_of_the_highest_filled_state_percent": {"C 2p": 83, "Cl 3p": 9, "Sn 5p": 5, "H 1s": 2, "the rest": 1}, "shares_of_the_lowest_empty_state_percent": {"C 2p": 57, "Sn 5s": 25, "Cl 3p": 5, "H 1s": 1, "Sn 5p": 1, "the rest": 12}}, "structure": {"cell": {"a": 26.103, "b": 4.684, "c": 13.264, "beta": 112.88}, "sites": [["Sn", "4e", 0, 0.0186, 0.25], ["C", "8f", 0.0712, 0.144, 0.7217], ["C", "8f", 0.1122, 0.2291, 0.141], ["C", "8f", 0.1132, 0.0787, 0.233], ["C", "8f", 0.1516, 0.4356, 0.1485], ["C", "8f", 0.1559, 0.1464, 0.3333], ["C", "8f", 0.1934, 0.4984, 0.2495], ["C", "8f", 0.1956, 0.3528, 0.3424], ["H", "8f", 0.0523, 0.225, 0.6383], ["H", "8f", 0.0796, 0.1795, 0.0623], ["H", "8f", 0.0869, 0.3211, 0.7787], ["H", "8f", 0.1493, 0.4497, 0.5759], ["H", "8f", 0.2242, 0.3392, 0.7567], ["H", "8f", 0.2278, 0.4, 0.4215], ["Cl", "8f", 0.0349, 0.3565, 0.3977], ["Cl", "8f", 0.1604, 0.0351, 0.9509]], "relaxed_in": "r²SCAN+rVV10", "starting_structure": "a measured one from the Crystallography Open Database"}, "ground_state": {"method": "r²SCAN+rVV10", "program": "our DFT code", "energy_above_hull_meV_per_atom": 167, "magnetic_order": "none"}, "notes_on_the_results": {"notes": ["Part of Sn 5p lies far down, among the s bands, which pull its lower mark down to −15.1 eV, and can pull its centre too, which comes out at −5.58 eV, so neither is given as a value.", "Part of C 2p lies far down, among the s bands, which pull its lower mark down to −11.5 eV, and can pull its centre too, which comes out at −5.18 eV, so neither is given as a value.", "Energies are from the valence-band top, and states are counted down to −12 eV, or −17 for Sn 5s, Sn 5p, C 2p and Cl 3p. A shell may have gaps between its marks, so its centre is a mean and needn't be a level. Weight in a distant band can pull a mark far out, and the centre too."]}, "run_times": {"this_property": ["Our DFT code, r²SCAN+rVV10 single point with density of states (62 atoms, 108 k-points, 720-point k-mesh for the density of states): 8.9 min on 16 vCPUs (Intel Xeon)."]}}